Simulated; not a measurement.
{"property": "binding energies and charge levels of a defect pair", "host": "zinc-blende GaSb", "formula": "GaSb", "space_group": "F-43m", "defect": "Te on a site of Sb next to a vacancy of Ga", "symbol": "Te_Sb–v_Ga", "method": "The defects' values and the gaps are calculated by DFT, and not measured. The main ones are the hybrid HSE06's, with r²SCAN's beside them where those were obtained. The program is the DFT code, a plane-wave PAW code, at 420 eV, with one mean-value k-point in each supercell. In every functional the cell is held at r²SCAN's lattice, and the host's sites and the distances between them are r²SCAN's. At each charge r²SCAN relaxed many starts in the small cell (sites, bonds made or broken, spins and random moves), and the best of those in the main cell. HSE06 then relaxed the best few at the charges that might be stable, with further starts where a carrier might settle on one atom. In the main cell the lowest states' energies add r²SCAN's change from that k-point to a 2×2×2 mesh. Charged cells have Kumagai and Oba's correction (Phys. Rev. B 89, 195205), by our own code, with the static permittivity. Band edges are the perfect crystal's in the same functional, a hybrid's from a coarse mesh plus r²SCAN's change to a fine one, and they aren't shifted to the measured gap. As a check of the size, r²SCAN's lowest structures were relaxed again in the large cell. There is no spin–orbit coupling, dispersion term or vibrational energy. Each run's spin is collinear and fixed. Open shells with no net spin were tried only on dangling bonds in a covalent crystal, or where some moments had turned over by themselves. Holes on separate anions were mostly tried only with parallel spins, so their net spin is undecided.", "known_error": "Against 60 measured levels of pairs, most of them in Si and none a deep one in an oxide, this method's HSE06 missed by 0.09 eV on average and by at most 0.42, so close levels or spins may be in the wrong order, and 14 of the 60 came out metastable or at or beyond a band's edge. Against 18 measured binding energies HSE06 missed by 0.21 eV on average and by at most 0.74, nearly always binding too strongly. Other functionals' values weren't checked against measurements. Levels in wide-gap oxides and nitrides are probably less sure, since they move with the share of exact exchange. The large cell moved about 95% of r²SCAN's levels and bindings by 0.09 eV or less, though it tends to move a layered host's further. Searching 61 defects again, with three times the random moves, found a lower state in HSE06 for 5 of them, by 0.2 to 0.5 eV, and at 7 of 183 stable charges.", "definitions": "The two parts are nearest neighbours of their kinds of site, and an interstitial lies beside its partner or on an atom beside it. A binding energy is the separate parts' energy less the pair's, so it's positive where they attract. At a fixed charge the parts share it in the cheapest way that their counted states allow, which may leave a hole (h⁺) or an electron (e⁻) to the crystal. At a given Fermi level each has its own stable charge, and electrons come and go at that level. A neutral defect is the lowest of its neutral state and its charged ones with their carriers given to the crystal, at the band's edge or self-trapped. Each charge has the lowest sites, shape and spin that were found for it, so a level may join states on unlike sites. Levels are thermodynamic. Stable charges, structures and unlabelled values are HSE06's. A level at or just beyond an edge is of a localised state, and may lie inside the real gap, above all where HSE06's is too narrow. Another functional's values are for the same charges, from its own valence band, and may lie outside its own gap. They're left out where no such state was obtained in it, or its lowest isn't counted. A state isn't counted if a carrier has over 30% of its weight spread on the far half of the atoms, so shallow, hydrogen-like levels are missing, and such a donor or acceptor shows as charged across the gap. Nor is one in which the host breaks down at an extreme charge, by joining its anions with more holes than the parts bring or by further atoms leaving their sites, though most that have a milder charge's shape do count, as do most pairs with v_O at +2. Such states weren't searched in full. A state's energy is its cell's less the perfect cell's, with its electrons exchanged at the valence band's top and no reservoir for its atoms. Its nearest atoms are in Å from its middle. An atom's moment is the spin in its share of the cell, which can be a neighbour's dangling bond's. A small v is a vacancy.", "notes_with_values_in_HSE06_unless_they_name_another_method": ["Some of these results are doubtful; see the notes after them."], "band_gap_eV": {"HSE06": 0.76, "r2SCAN": 0.41}, "binding_energies": {"at_fixed_charge": [{"reaction": "Te_Sb(+1) + v_Ga(-1) → Te_Sb–v_Ga(0)", "binding_eV": {"HSE06": 0.71}}, {"reaction": "Te_Sb(+1) + v_Ga(-2) → Te_Sb–v_Ga(-1)", "binding_eV": {"HSE06": 0.93}}, {"reaction": "Te_Sb(+1) + v_Ga(-3) → Te_Sb–v_Ga(-2)", "binding_eV": {"HSE06": 1.08, "r2SCAN": 1.06, "r2SCAN_in_the_large_cell": 1.05}}], "by_fermi_level_in_HSE06": [{"fermi_level": "the valence band's top", "reaction": "Te_Sb(+1) + v_Ga(-1) → Te_Sb–v_Ga(0)", "binding_eV": {"HSE06": 0.71}}, {"fermi_level": "mid-gap", "reaction": "Te_Sb(+1) + v_Ga(-2) + e⁻ → Te_Sb–v_Ga(-2)", "binding_eV": {"HSE06": 1.05}}, {"fermi_level": "the conduction band's bottom", "reaction": "Te_Sb(+1) + v_Ga(-3) → Te_Sb–v_Ga(-2)", "binding_eV": {"HSE06": 1.08}}], "between_neutral_defects_in_HSE06": {"binding_eV": {"HSE06": 1.47}, "with_their_carriers_in_the_crystal": ["Te_Sb(+1)", "v_Ga(-1)"]}, "further_apart_in_r2SCAN": {"charge": -2, "about": "Some pairings beyond nearest neighbours, on the nearest pair's kinds of site, each relaxed once at its spin, with no search. A negative energy means that it's bound more strongly.", "pairings": [{"sites_apart_Å": 5.09, "energy_above_the_nearest_pair_eV": {"r2SCAN": 0.49}}]}}, "stable_charges_in_HSE06": [0, -1, -2], "charge_transition_levels": [{"transition": "(0/-1)", "above_valence_band_eV": {"HSE06": 0.05}, "below_conduction_band_in_HSE06_eV": 0.7}, {"transition": "(-1/-2)", "above_valence_band_eV": {"HSE06": 0.25}, "below_conduction_band_in_HSE06_eV": 0.5}], "parts_alone": {"Te_Sb": {"stable_charges_in_HSE06": [1], "charge_transition_levels": []}, "v_Ga": {"stable_charges_in_HSE06": [-1, -2, -3], "charge_transition_levels": [{"transition": "(-1/-2)", "above_valence_band_eV": {"HSE06": 0.27}, "below_conduction_band_in_HSE06_eV": 0.49}, {"transition": "(-2/-3)", "above_valence_band_eV": {"HSE06": 0.4, "r2SCAN": 0.32, "r2SCAN_in_the_large_cell": 0.32}, "below_conduction_band_in_HSE06_eV": 0.35}]}}, "states": [{"method": "HSE06, with r²SCAN's change to the finer mesh in its energy", "charge": 0, "stable_for_fermi_levels_eV": [0.0, 0.05], "net_spin_μB": 0, "structure": "One Te lies on a 4-fold site of Sb, with 3 Ga at 2.69 to 2.70 Å. A 4-fold site of Ga is empty, 2.56 Å from the Te.", "energy_eV": {"HSE06": 3289.744}, "of_which_Kumagai_Oba_correction_eV": 0, "nearest_atoms": ["Te -0.74 -0.74 0.74", "Sb -0.56 2.07 -2.06", "Sb 2.19 -0.54 -2.05", "Sb 2.19 2.06 0.55", "Ga 0.71 -2.34 2.34", "Ga -2.36 0.70 2.33", "Ga -2.36 -2.34 -0.70"]}, {"method": "HSE06, with r²SCAN's change to the finer mesh in its energy", "charge": -1, "stable_for_fermi_levels_eV": [0.05, 0.25], "net_spin_μB": 1, "structure": "One Te lies on a 4-fold site of Sb, with 3 Ga at 2.69 Å. A 4-fold site of Ga is empty, 2.56 Å from the Te. Its largest moments, in μB, are 0.19 on Sb and 0.19 on Sb.", "energy_eV": {"HSE06": 3289.798}, "of_which_Kumagai_Oba_correction_eV": 0.113, "nearest_atoms": ["Te 0.74 0.74 0.74", "Sb -2.07 0.57 -2.07", "Sb 0.58 -2.16 -2.08", "Sb -2.08 -2.16 0.58", "Ga 2.34 -0.71 2.34", "Ga -0.71 2.35 2.33", "Ga 2.34 2.35 -0.71"]}, {"method": "HSE06, with r²SCAN's change to the finer mesh in its energy", "charge": -2, "stable_for_fermi_levels_eV": [0.25, 0.76], "net_spin_μB": 0, "structure": "One Te lies on a 4-fold site of Sb, with 3 Ga at 2.69 Å. A 4-fold site of Ga is empty, 2.55 Å from the Te.", "energy_eV": {"HSE06": 3290.051}, "of_which_Kumagai_Oba_correction_eV": 0.335, "nearest_atoms": ["Te 0.73 0.74 0.73", "Sb -2.06 0.57 -2.06", "Sb 0.59 -2.07 -2.09", "Sb -2.09 -2.07 0.59", "Ga 2.34 2.33 -0.72", "Ga -0.72 2.33 2.34", "Ga 2.33 -0.72 2.33"]}], "search": {"charges_tried": [-4, -3, -2, -1, 0, 1, 2], "r2SCAN_relaxations_in_the_small_cell": 303, "r2SCAN_relaxations_in_the_main_cell": 56, "HSE06_relaxations": 3}, "host_crystal": {"lattice": "relaxed in r²SCAN", "primitive_cell_Å": ["3.0663 -3.0663 0.0000", "-3.0662 0.0000 -3.0659", "3.0663 3.0663 0.0000"], "atoms_Å": ["Ga 3.0663 3.0663 0.0000", "Sb 1.5332 -1.5332 -1.5330"], "static_permittivity_in_r2SCAN_xx_yy_zz": [16.8, 16.8, 16.8], "supercells": {"small": {"atoms": 64, "nearest_image_Å": 12.3}, "main": {"atoms": 216, "nearest_image_Å": 18.4, "matrix": [[3, 6, 3], [3, 0, 3], [3, 0, -3]], "k_point": [0.23, -0.23, -0.25]}, "large": {"atoms": 384, "nearest_image_Å": 24.5}}}, "notes_on_the_results": {"notes_with_values_in_HSE06_unless_they_name_another_method": ["v_Ga(-1) has another spin within 0.1 eV, so its spin is undecided.", "v_Ga(0) has a state whose carrier is too diffuse for this cell (33% of it is on the far half of the atoms), which isn't counted. As the cell gives it, it would be stable by up to 0.13 eV, so a level near that band may be missing."]}, "run_times": ["search of many r²SCAN relaxations, four at a time, in the small cell, 12 runs (63 to 64 atoms): 684 to 2,766 s each on 16 vCPUs (AMD EPYC).", "r²SCAN relaxation, in the main cell, 58 runs: 6 to 34 s each on one H100.", "HSE06 band edges, in the primitive cell (2 atoms): 10 s on 32 vCPUs (AMD EPYC).", "r²SCAN band edges, in the primitive cell, 2 runs (2 atoms): 6 to 26 s each on 32 vCPUs (AMD EPYC).", "HSE06 relaxation, in the main cell, 4 runs: 19 to 52 s each on one H100.", "r²SCAN single point, in the main cell on 2×2×2 k-points, 11 runs: 12 to 27 s each on one H100.", "r²SCAN single point, in the main cell, 3 runs: 5 to 9 s each on one H100.", "r²SCAN relaxation, in the large cell, 4 runs: 14 to 41 s each on one H100."]}